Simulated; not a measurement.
{"formula": "Fe3Sn", "space_group": "P6_3/mmc", "property": "Bader charges", "method": {"name": "r²SCAN, with Bader's analysis of the density", "program": "our DFT code", "known_error": "In our tests on over 100 crystals, our DFT code's and VASP's mean charges of an element differed by 0.01 e in the median, and by about 0.3 e at most, in perchlorates, where our DFT code's match a calculation with all the electrons."}, "notes": ["A Bader charge is not an oxidation state: in a salt it's usually smaller, and in an alloy it also counts how the atoms share the space.", "Our own script averages the atoms' charges, and gives any maximum of the density on a bond between two like atoms of a non-metal or metalloid to those atoms.", "Electrons between the atoms, as in an electride, count as an atom's unless the density has a maximum there.", "The values leave out spin–orbit coupling.", "The remaining notes are on the crystal's structure and ground state.", "r²SCAN puts the magnetic metals Cr, Fe and Co too low in energy beside many of their compounds, so one that has been made can seem unstable, most of all where that element is among its competing phases. r²SCAN puts grey tin, the reference for Sn, about 0.1 eV per atom too far below white tin, the metal (against the real difference in Mehl et al., arXiv:2010.07168). So a metal's formation energy can be about 0.1 eV too high for each Sn atom, as our fit to measured intermetallics also finds, with a wide scatter. That changes its energy above the hull only where elemental Sn is a competing phase.", "r²SCAN can give a metal moments that are too large, or that the real one lacks, and can choose the wrong order."], "values": {"mean_charges_e": {"Fe": 0.06, "Sn": -0.17}, "mean_basin_volumes_Å3": {"Fe": 12.5, "Sn": 19.3}}, "structure": {"cell": {"a": 5.493, "c": 4.342}, "sites": [["Fe", "6h", 0.8495, 0.699, 0.25], ["Sn", "2c", "1/3", "2/3", 0.25]], "relaxed_in": "r²SCAN", "starting_structure": "a measured one from the Crystallography Open Database"}, "ground_state": {"method": "r²SCAN", "program": "our DFT code", "energy_above_hull_meV_per_atom": 64, "magnetic_order": "ferromagnetic"}, "run_times": {"this_property": ["Our DFT code, r²SCAN single point with Bader charges (8 atoms, 972 k-points, spin-polarised): 1.9 min on 4 vCPUs (Intel Xeon)."]}}